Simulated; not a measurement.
{"formula": "BaAlBO4", "space_group": "Cm", "property": "electronic permittivity and Born charges", "method": {"name": "HSE06 perturbation theory, with the ions held, on the structure from r²SCAN", "program": "dft", "known_error": "In our tests of HSE06 on 19 crystals without moments, the electronic permittivity was typically 2% from the measured one, and at worst 35% too low."}, "notes": ["The indices and the reflectance, at normal incidence, hold well below the gap and above the vibrations, and the polarisability is by Clausius and Mossotti's relation. A single permittivity is a mean over directions, and the single index and the reflectance follow from the mean electronic permittivity. The principal indices are listed lowest first, and the birefringence is their spread.", "Tensors have x along a and y in the plane of a and b, and a Born tensor is that of the atom at its site's listed position, with a row for each direction of the field. An element's sites are numbered in the structure's order.", "The structure's stability wasn't tested in HSE06.", "The remaining notes are on the crystal's structure and ground state.", "The gap in r²SCAN is typically 20 to 30% too narrow, by our tests."], "caution": "The crystal's structure or ground state is in some doubt; see the notes after the results.", "values": {"electronic_permittivity": 2.77, "refractive_index": 1.66, "principal_refractive_indices": [1.648, 1.671, 1.674], "birefringence": 0.026, "reflectance_below_the_gap": 0.062, "electronic_polarisability_Å3_per_formula_unit": 8.4, "electronic_permittivity_tensor": [[2.76, 0, 0.04], [0, 2.8, 0], [0.04, 0, 2.75]], "born_charges_e": [{"site": "Ba", "mean": 2.63, "tensor": [[2.58, 0, 0.12], [0, 2.74, 0], [0.14, 0, 2.57]]}, {"site": "Al", "mean": 2.69, "tensor": [[2.72, 0, -0.05], [0, 2.68, 0], [0.09, 0, 2.68]]}, {"site": "B", "mean": 2.46, "tensor": [[2.44, 0, 0.05], [0, 2.48, 0], [0.01, 0, 2.46]]}, {"site": "O1", "mean": -1.93, "tensor": [[-2.61, 0, 0.41], [0, -1.77, 0], [0.32, 0, -1.42]]}, {"site": "O2", "mean": -1.93, "tensor": [[-1.79, 0, 0.06], [0, -1.29, 0], [0.03, 0, -2.71]]}, {"site": "O3", "mean": -1.96, "tensor": [[-1.67, 0.47, -0.29], [0.54, -2.42, 0.28], [-0.29, 0.31, -1.79]]}]}, "structure": {"cell": {"a": 8.806, "b": 5.204, "c": 5.036, "beta": 124.73}, "sites": [["Ba", "2a", 0, 0, 0], ["Al", "2a", 0.4825, 0, 0.4853], ["B", "2a", 0.7306, 0, 0.2335], ["O", "2a", 0.5665, 0, 0.2445], ["O", "2a", 0.6664, 0, 0.8917], ["O", "4b", 0.3439, 0.2695, 0.3984]], "relaxed_in": "r²SCAN", "starting_structure": "a calculated one, made by putting other elements into a structure from the Materials Project or the Crystallography Open Database and relaxing it with the learned potential PET-OMat"}, "ground_state": {"method": "r²SCAN", "program": "dft", "energy_above_hull_meV_per_atom": 26, "magnetic_order": "none"}, "notes_on_the_results": {"notes": ["The remaining notes are on the crystal's structure and ground state.", "In a separate calculation of its elastic constants at 0 K, a strain lowered the structure's energy, so it came out mechanically unstable. These values are for it undistorted."]}, "run_times": {"this_property": ["HSE06 single point (7 atoms, 3×3×3 k-mesh): 10 s on 16 vCPUs (Intel Xeon).", "HSE06 DFPT permittivity and Born charges with their ground state (7 atoms, 3×3×3 k-mesh, further k-points of its own for the field's response): 32 s on 16 vCPUs (Intel Xeon).", "Together these used 11 vCPU-minutes."]}}